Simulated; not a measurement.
{"formula": "Ba3Pt2Ga9", "space_group": "Immm", "property": "electric field gradients and quadrupole couplings", "method": {"name": "r²SCAN", "program": "dft", "known_error": "These runs use's own PAW data, which differ from the ground state's."}, "notes": ["The gradients are for atoms at rest. Vzz is the tensor's principal value of largest size. A coupling is the size of eQVzz/h, for the isotope's tabulated quadrupole moment Q (Stone, IAEA, INDC(NDS)-0833, 2021). A site's number counts its element's sites in the structure's order.", "Spin–orbit coupling is left out, which can move the gradients at and beside Pt. In our tests it moved some heavy elements' by next to nothing, and Bi's in Bi₂Se₃ by over half.", "We haven't compared a gradient at Pt with measurement, so the known error doesn't cover it."], "caution": "Some of these results are doubtful; see the notes after them.", "values": {"sites": {"Ba1": {"Vzz_1e21_V_per_m2": -11.1, "asymmetry": 0.9, "isotope": "137Ba", "quadrupole_coupling_size_MHz": 63.2, "highest_NQR_line_MHz": 35.6}, "Ba2": {"Vzz_1e21_V_per_m2": 8.96, "asymmetry": 0.22, "isotope": "137Ba", "quadrupole_coupling_size_MHz": 51.1, "highest_NQR_line_MHz": 25.8}, "Pt": {"Vzz_1e21_V_per_m2": 17.6, "asymmetry": 0.05, "Vzz_axis": "along b"}, "Ga1": {"Vzz_1e21_V_per_m2": -11.7, "asymmetry": 0.82, "isotope": "69Ga", "quadrupole_coupling_size_MHz": 48.4, "highest_NQR_line_MHz": 26.7}, "Ga2": {"Vzz_1e21_V_per_m2": -5.73, "asymmetry": 0.82, "isotope": "69Ga", "quadrupole_coupling_size_MHz": 23.7, "highest_NQR_line_MHz": 13.1}, "Ga3": {"Vzz_1e21_V_per_m2": -8.86, "asymmetry": 0.01, "isotope": "69Ga", "quadrupole_coupling_size_MHz": 36.6, "highest_NQR_line_MHz": 18.3}}}, "structure": {"cell": {"a": 4.369, "b": 11.581, "c": 12.64}, "sites": [["Ba", "2a", 0, 0, 0], ["Ba", "4i", 0, 0, 0.3018], ["Pt", "4h", 0, 0.2253, 0.5], ["Ga", "2d", 0.5, 0, 0.5], ["Ga", "8l", 0, 0.2955, 0.112], ["Ga", "8l", 0, 0.3239, 0.3218]], "relaxed_in": "r²SCAN", "starting_structure": "a calculated one from the Alexandria database"}, "ground_state": {"method": "r²SCAN", "program": "dft", "energy_above_hull_meV_per_atom": 92, "magnetic_order": "none"}, "notes_on_the_results": {"notes": ["By Löwdin's projections in the DFT code, Pt's d orbitals hold 9.01 electrons, and dxy + dx²−y² − (dxz + dyz)/2 − dz² is −0.19, with z along the axis of Vzz. These counts move charge from anions to cations, so they compare only between sites with like neighbours, and to about 0.03 electron. A positive imbalance makes Vzz more positive, but uneven p orbitals, which aren't counted, often outweigh it.", "The gradient at Pt is what is left of large parts that cancel.", "At Ba1, Ba2, Ga1, Ga2 and Ga3, a coarser mesh of k-points may change the gradient by up to a quarter, or by 0.04 × 10²¹ V/m² where it is small.", "Where the asymmetry is near 1, Vzz's sign and axis say little."]}, "run_times": {"this_property": ["r²SCAN single point with electric field gradients (14 atoms, 640 k-points): 3.0 min on 4 vCPUs (Intel Xeon).", "r²SCAN single point with electric field gradients on a coarser k-mesh as a check (14 atoms, 288 k-points): 69 s on 4 vCPUs (Intel Xeon).", "r²SCAN single point (14 atoms, 288 k-points): 29 s on 16 vCPUs (Intel Xeon).", "Together these used 25 vCPU-minutes."]}}